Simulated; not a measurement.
{"formula": "AgTe", "space_group": "Pnma", "property": "relaxed structure and ground state", "method": {"name": "PBE+D3", "program": "dft", "in_general": "The crystal is relaxed with density functional theory in a plane-wave PAW code, using PBE+D3, with spin. That is PBE, a GGA functional, with the D3(BJ) correction for dispersion forces. DFT starts from a learned potential's guess (PET-MAD or PET-OMat) where that lies near the starting structure, and from the starting structure too where the guess goes far. A few collinear magnetic orders are tried wherever a moment survives, and the relaxation keeps the starting symmetry unless such an order lowers it. All this is at 0 K, for perfectly ordered crystals, without zero-point energy, spin–orbit coupling or a Hubbard U.", "caveats": ["Spin–orbit coupling, which is left out, may narrow or close this gap. In our tests on 257 tellurides, pooled over methods from PBE and r²SCAN to hybrids and G₀W₀, it took 0.2 eV off the gap in the median, and up to 0.6."]}, "structure": {"cell": {"a": 19.96, "b": 8.83, "c": 4.486}, "sites": [["Ag", "4c", 0.0545, 0.25, 0.1976], ["Ag", "4c", 0.3463, 0.25, 0.2528], ["Ag", "8d", 0.0635, 0.0122, 0.6661], ["Te", "4c", 0.2426, 0.25, 0.826], ["Te", "4c", 0.465, 0.25, 0.8088], ["Te", "8d", 0.1602, 0.0273, 0.1158]], "relaxed_in": "PBE+D3", "starting_structure": "a measured one from the Crystallography Open Database", "before_relaxation": {"space_group": "Pnma", "cell": {"a": 20.1, "b": 8.882, "c": 4.614}, "sites": [["Ag", "4c", 0.0513, 0.25, 0.1669], ["Ag", "4c", 0.3442, 0.25, 0.2433], ["Ag", "8d", 0.0656, 0.0201, 0.6499], ["Te", "4c", 0.2368, 0.25, 0.851], ["Te", "4c", 0.4664, 0.25, 0.8417], ["Te", "8d", 0.1578, 0.0228, 0.0999]]}}, "values": {"volume_Å3_per_atom": 24.71, "density_g_per_cm3": 7.91, "formation_energy_eV_per_atom": -0.007, "band_gap_eV": 0.24, "least_direct_gap_eV": 0.36, "magnetic_order": "none"}, "measured": ["Measured at an unlisted temperature: a = 20.100 Å, b = 8.882 Å and c = 4.614 Å (Bindi et al., American Mineralogist 89, 1043, 2004; COD 9003495). The relaxed volume is 4.0% smaller. In the measured cell, the relaxed fractional coordinates put every atom within 0.17 Å of its measured place."], "notes_on_the_results": {"notes": ["Relaxed AgTe: space group Pnma, 32 atoms in the primitive cell, 24.71 Å³ per atom, 7.91 g/cm³", "Neighbours: Ag1 has 4 Te (1 at 2.84, 1 at 2.89 and 2 at 2.91 Å) and 6 Ag (2 at 2.98, 2 at 3.18 and 2 at 3.36 Å). Ag2 has 6 Te at 2.82 to 3.44 Å and 2 Ag at 2.96 Å [2 more Te at 3.77 Å]. Ag3 has 4 Te at 2.80 to 3.14 Å and 5 Ag at 2.95 to 3.36 Å [1 more Te at 3.74 Å]. Te1 has 2 Ag at 2.82 and 3.30 Å and 4 Te (2 at 2.87 and 2 at 3.26 Å). Te2 has 8 Ag at 2.84 to 3.44 Å. Te3 has 4 Ag at 2.80 to 3.14 Å and 2 Te at 2.87 and 3.26 Å.", "Formation energy: −0.007 eV per atom, from fcc Ag (space group Fm-3m) and trigonal Te (space group P3_121).", "Magnetism: no moments survive from a start with parallel spins.", "Band gap (PBE+D3): 0.24 eV, indirect, from a point near k = (0, 0, 0.1) to the zone-boundary point k = (0, 0.5, 0.5). The least direct gap is 0.36 eV, at Γ. Spin–orbit coupling, which is left out, may narrow or close this gap. In our tests on 257 tellurides, pooled over methods from PBE and r²SCAN to hybrids and G₀W₀, it took 0.2 eV off the gap in the median, and up to 0.6. Here k is in the reciprocal axes of the conventional cell."]}, "run_times": {"this_calculation": ["The learned potential PET-MAD, first guess at the structure, which DFT may not use (32 atoms): 17 s on 4 vCPUs (Intel Xeon).", "PBE+D3 single point, 4 runs (32 atoms): from 24 s (18 k-points, light settings) to 77 s (12 k-points, spin-polarised) on 4 vCPUs (Intel Xeon), summing to 3.5 min.", "PBE+D3 single point (32 atoms, 96 k-points): 27 s on 16 vCPUs (AMD EPYC).", "PBE+D3 relaxation (32 atoms, 24 k-points, 8 steps): 34 s on 16 vCPUs (AMD EPYC).", "PBE+D3 single point with band energies, 2 runs (32 atoms, 30 k-points): 41 s (bands at 53 k-points) and 43 s (bands at 27 k-points) on 16 vCPUs.", "PBE+D3 single point with band energies, 2 runs (32 atoms, 30 k-points): 43 s (bands at 7 k-points) and 43 s (bands at 5 k-points) on 4 vCPUs (Intel Xeon).", "s-dftd3, D3 dispersion energies at several volumes (32 atoms): 1 s on 4 vCPUs (Intel Xeon).", "Together these used 60 vCPU-minutes."]}}